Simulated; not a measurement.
{"formula": "La2ScPd4Ga3", "space_group": "P-4m2", "property": "electric field gradients and quadrupole couplings", "method": {"name": "r²SCAN", "program": "our DFT code", "known_error": "In our tests on 74 crystals, 83 quadrupole couplings of various elements lay typically 10% from the measured ones, and within 25% four times in five, though small ones can be far off."}, "notes": ["The gradients are for atoms at rest. Vzz is the tensor's principal value of largest size. A coupling is the size of eQVzz/h, for the isotope's tabulated quadrupole moment Q (Stone, IAEA, INDC(NDS)-0833, 2021). A site's number counts its element's sites in the structure's order."], "caution": "Some of these results are doubtful; see the notes after them.", "structure": {"cell": {"a": 4.281, "c": 11.037}, "sites": [["La", "2g", 0, 0.5, 0.2634], ["Sc", "1a", 0, 0, 0], ["Pd", "1c", 0.5, 0.5, 0.5], ["Pd", "1d", 0, 0, 0.5], ["Pd", "2g", 0, 0.5, 0.8527], ["Ga", "1b", 0.5, 0.5, 0], ["Ga", "2g", 0, 0.5, 0.622]], "relaxed_in": "r²SCAN", "starting_structure": "a calculated one from the Alexandria database"}, "values": {"sites": {"La": {"Vzz_1e21_V_per_m2": 4.57, "asymmetry": 0.89, "isotope": "139La", "quadrupole_coupling_size_MHz": 22.8, "highest_NQR_line_MHz": 4.46}, "Sc": {"Vzz_1e21_V_per_m2": 3.12, "asymmetry": 0.0, "isotope": "45Sc", "quadrupole_coupling_size_MHz": 16.6, "highest_NQR_line_MHz": 3.56}, "Pd1": {"Vzz_1e21_V_per_m2": 3.09, "asymmetry": 0.0, "isotope": "105Pd", "quadrupole_coupling_size_MHz": 49.3, "highest_NQR_line_MHz": 14.8}, "Pd2": {"Vzz_1e21_V_per_m2": 2.72, "asymmetry": 0.0, "isotope": "105Pd", "quadrupole_coupling_size_MHz": 43.4, "highest_NQR_line_MHz": 13.0}, "Pd3": {"Vzz_1e21_V_per_m2": 16.0, "asymmetry": 0.16, "isotope": "105Pd", "quadrupole_coupling_size_MHz": 255, "highest_NQR_line_MHz": 76.2}, "Ga1": {"Vzz_1e21_V_per_m2": 0.93, "asymmetry": 0.0, "Vzz_axis": "along c", "isotope": "69Ga", "quadrupole_coupling_size_MHz": 3.84, "highest_NQR_line_MHz": 1.92}, "Ga2": {"Vzz_1e21_V_per_m2": -2.25, "asymmetry": 0.61, "Vzz_axis": "along c (towards a neighbouring Pd)", "isotope": "69Ga", "quadrupole_coupling_size_MHz": 9.3, "highest_NQR_line_MHz": 4.93}}}, "ground_state": {"method": "r²SCAN", "program": "our DFT code", "energy_above_hull_meV_per_atom": 31, "magnetic_order": "none"}, "notes_on_the_results": {"notes": ["By Löwdin's projections, Ga1's p orbital along the axis of Vzz holds 0.85 electrons, and the two across it 0.88 each on average; Ga2's p orbital along the axis of Vzz holds 0.82 electrons, and the two across it 0.76 each on average. These counts move charge from anions to cations, so they compare only between sites with like neighbours, and to about 0.03 electron. In our tests an imbalance of under 0.2 electron followed the gradient poorly.", "The gradient at Pd1, Pd2 and Pd3 is what is left of large parts that cancel. In our repeats of gradients over 0.3 × 10²¹ V/m² that passed our other checks, our DFT code's and VASP's sizes differed by over a quarter at 3 of 36 sites of Pd and 12 of 55 of Pt.", "At La, Sc, Pd1, Pd2 and Pd3, a coarser mesh of k-points may change the gradient by up to a quarter, or by 0.04 × 10²¹ V/m² where it is small.", "Where the asymmetry is near 1, Vzz's sign and axis say little."]}, "run_times": {"this_property": ["Our DFT code, r²SCAN single point with electric field gradients, 2 runs (10 atoms): 20 s (968 k-points) and 34 s (1,960 k-points) on 16 vCPUs (AMD EPYC).", "Our DFT code, r²SCAN single point (10 atoms, 432 k-points): 50 s on 4 vCPUs (AMD EPYC).", "Together these used 18 vCPU-minutes."]}}